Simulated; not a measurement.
{"formula": "C12H23PSe", "space_group": "P-1", "property": "band gap", "method": {"name": "HSE06, without phonons or spin–orbit coupling, but for the values that name the coupling", "program": "dft", "known_error": "In our tests on crystals of molecules or rare-gas atoms, HSE06's gap was 2 to 4.6 eV narrower than our G₀W₀'s and 3.8 narrower than one measured band gap, though 0.3 above one edge of absorption."}, "notes": ["HSE06's band edges were sought on its k-mesh, at points where the ground state's bands lie at or near their edges, and where its own levels pointed to a narrower gap. So a place that symmetry doesn't fix is usually taken from those bands, and is only rough.", "Coordinates of k are in the reciprocal axes of the conventional cell."], "structure": {"cell": {"a": 6.987, "b": 9.691, "c": 10.469, "alpha": 115.78, "beta": 102.02, "gamma": 92.23}, "sites": [["C", "2i", 0.0357, 0.4232, 0.2792], ["C", "2i", 0.0566, 0.5279, 0.8382], ["C", "2i", 0.0574, 0.7343, 0.7427], ["C", "2i", 0.2094, 0.957, 0.3454], ["C", "2i", 0.2286, 0.917, 0.4727], ["C", "2i", 0.2612, 0.8728, 0.0911], ["C", "2i", 0.2838, 0.549, 0.8837], ["C", "2i", 0.2853, 0.7671, 0.7844], ["C", "2i", 0.3004, 0.8458, 0.2266], ["C", "2i", 0.3526, 0.4874, 0.6298], ["C", "2i", 0.3818, 0.4516, 0.7611], ["C", "2i", 0.3842, 0.6598, 0.6674], ["H", "2i", 0.0045, 0.4049, 0.7992], ["H", "2i", 0.0016, 0.5904, 0.9357], ["H", "2i", 0.0026, 0.8273, 0.8257], ["H", "2i", 0.0055, 0.7452, 0.6416], ["H", "2i", 0.0325, 0.513, 0.3871], ["H", "2i", 0.0531, 0.9544, 0.2978], ["H", "2i", 0.1022, 0.8525, 0.0412], ["H", "2i", 0.1362, 0.807, 0.4384], ["H", "2i", 0.1923, 0.4184, 0.2805], ["H", "2i", 0.1842, 1.0055, 0.5652], ["H", "2i", 0.206, 0.434, 0.5572], ["H", "2i", 0.2404, 0.7264, 0.1958], ["H", "2i", 0.2814, 0.0758, 0.3846], ["H", "2i", 0.3145, 0.9925, 0.1182], ["H", "2i", 0.3264, 0.5149, 0.9713], ["H", "2i", 0.3276, 0.887, 0.8068], ["H", "2i", 0.3261, 0.3295, 0.7233], ["H", "2i", 0.3292, 0.6725, 0.5678], ["H", "2i", 0.3814, 0.9044, 0.5126], ["H", "2i", 0.46, 0.8579, 0.2704], ["H", "2i", 0.4559, 0.4294, 0.5655], ["H", "2i", 0.457, 0.2968, 0.295], ["H", "2i", 0.4596, 0.5325, 0.1897], ["P", "2i", 0.3835, 0.752, 0.9531], ["Se", "2i", 0.3026, 0.2, 0.9671]], "relaxed_in": "r²SCAN+rVV10", "starting_structure": "a measured one from the Crystallography Open Database"}, "values": {"band_gap_eV": 5.08, "gap_type": "indirect", "valence_top_at": "zone-boundary point k = (0.5, 0, 0)", "conduction_bottom_at": "near k = (0, 0.25, −0.5)", "least_direct_gap_eV": 5.14, "least_direct_gap_at": "near k = (0.06, 0.08, −0.55)", "band_gap_with_spin_orbit_eV": 5.05}, "ground_state": {"method": "r²SCAN+rVV10", "program": "dft", "energy_above_hull_meV_per_atom": 41, "band_gap_eV": 4.31, "magnetic_order": "none"}, "notes_on_the_results": {"notes": ["The gap with spin–orbit coupling is HSE06's, less the 0.03 eV that the coupling takes from the gap in r²SCAN on this structure."]}, "run_times": {"this_property": ["HSE06 single point with band energies (74 atoms, 12 k-points, bands at 8 k-points): 34 s on 32 vCPUs (Intel Xeon).", "r²SCAN single point, 2 runs (74 atoms): 10 s (24 k-points) and 33 s (80 k-points) on 16 vCPUs (Intel Xeon).", "r²SCAN single point with band energies, 3 runs (74 atoms, 24 k-points): from 23 s (bands at 15 k-points) to 40 s (bands at 46 k-points) on 16 vCPUs (Intel Xeon), summing to 1.7 min.", "r²SCAN+SOC single point with band energies (74 atoms, 24 k-points, with a search for the band edges over many further k-points): 77 s on 16 vCPUs (Intel Xeon).", "Together these used 77 vCPU-minutes.", "Of these, the runs added for a study of the band edges with spin–orbit coupling (methods run: r²SCAN, r²SCAN+SOC) used 59 vCPU-minutes.", "A calculation may also rest on runs that weren't added for it."]}}